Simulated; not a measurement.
{"material": "R-3m As(0001) on P6₃/mmc Hf(0001)", "family": "joints between two conductors", "design": {"substrate": "Hf", "film": "As", "fit": 1}, "method": "One abrupt interface between two stoichiometric slabs in vacuum, at 0 K, with the film strained to the substrate. Each crystal was relaxed beforehand in r²SCAN+rVV10 in VASP. The learned potential PET-MAD ranked its faces and endings, and with D3 chose the arrangement, and but for a ferromagnet set the film's thinning and inner displacements and each slab's far face, which DFT holds as they are. r²SCAN+rVV10 in our DFT code (PAW, 480 eV, dipole correction) relaxed up to 6 Å on each side of the interface, and the same atoms of each slab alone, for up to three pairs of endings. The values are those of the pair with the highest work of separation less what its two cuts cost in the potential.", "check_against_measurements": {"summary": "The works were compared with published values for 30 pairs. The 6 pairs of solid elements, whose values rest on estimated surface energies, were 0.27 J/m² off (root mean square), but the 24 of a metal on a carbide, nitride or boride, mostly measured as liquid drops and then raised by 28% (the median by which the solid metals' calculated surface energies exceed their liquids' measured surface tensions), were 1.3 J/m² too high on average, and their differences hardly beat predicting none (1.15 against 1.26 J/m²). The work functions of 41 faces, nearly all of elements, were 0.31 eV off, and 0.11 eV too low on average. Works between other compounds, and the distance, are unchecked. About a fifth of the library was added after this comparison: most of its magnets, ordered alloys and semimetals, every crystal of over 24 atoms, and those with Pr, Nd or a noble gas.", "properties": {"work of separation": {"bar": "missed, with an error in a change of 1.18 J/m², against a bar of 0.45 and 1.44 for predicting no change", "least_change_taken_as_resolved": "1.45 J/m²"}, "contact potential": {"bar": "missed, with an error in a change of 0.41 eV, against a bar of 0.30 and 0.82 for predicting no change", "least_change_taken_as_resolved": "0.45 eV"}}}, "warnings": ["Nothing tests whether the two crystals would react, or whether this interface could be grown. Other faces, endings or oxygen contents can give very different values."], "substrate": {"formula": "Hf", "space_group": "P6_3/mmc", "lattice_lengths_A": [3.183, 3.183, 5.022], "face": "(0001)", "cells_in_the_ending": 1, "outer_planes_before_relaxing": "Hf, Hf at 2.5 Å", "bare_work_function_eV": 4.62}, "film": {"formula": "As", "space_group": "R-3m", "lattice_lengths_A": [3.765, 3.765, 10.711], "face": "(0001)", "cells_in_the_ending": 1, "outer_planes_before_relaxing": "As, As at 1.3 Å", "bare_work_function_eV": 4.32}, "fit": "3 cells of As(0001) on 4 of Hf(0001), with [1-100] along [11-20], in 35.1 Å² and 44 atoms; the film is strained by −2.4% and −2.4% in the plane and +5.3% along its normal", "values": {"work_of_separation_J_per_m2": 1.96, "shortest_distance_across_A": 2.63, "contact_potential_eV": -0.3}, "standard_errors": {}, "definitions": {"work_of_separation_J_per_m2": "The energy to part the interface into two relaxed slabs, with the film still strained.", "shortest_distance_across_A": "The shortest distance between an atom of the substrate and one of the film.", "contact_potential_eV": "The film's work function less the substrate's, on the bare faces that join."}, "search": ["the learned potential PET-MAD, with D3's dispersion, relaxed 32 placings, and has a work of separation of 2.01 J/m² for this one", "Hf ends, before relaxing and in one cell of its face, in Hf, Hf at 2.5 Å", "As ends, before relaxing and in one cell of its face, in As, As at 1.3 Å"], "other_endings": [], "bonding": "shortest distance across 2.63 Å (As–Hf, the film's atom first); contacts within 1.17 times their covalent radii and 0.7 Å of both atoms' shortest: As–Hf 19.9 per nm² at 2.63–3.21 Å", "structure": {"cell_A": [[6.365, 0.0, 0.0], [-3.183, 5.513, 0.0], [0.0, 0.0, 40.32]], "symbols": "Hf Hf Hf Hf Hf Hf Hf Hf Hf Hf Hf Hf Hf Hf Hf Hf Hf Hf Hf Hf As As As As As As As As As As As As As As As As As As As As As As As As", "substrate_atoms": 20, "positions_from_the_learned_potential_A": [[1.59, 0.92, 7.43], [-0.0, 1.84, 9.85], [1.59, 0.92, 12.42], [-0.01, 1.85, 14.96], [1.61, 0.92, 17.36], [-0.0, 3.67, 7.43], [-1.59, 4.59, 9.85], [-0.0, 3.68, 12.42], [-1.57, 4.57, 14.95], [0.02, 3.66, 17.68], [4.77, 0.92, 7.43], [3.18, 1.84, 9.85], [4.77, 0.92, 12.42], [3.19, 1.84, 14.89], [4.74, 0.93, 17.4], [3.18, 3.67, 7.43], [1.59, 4.59, 9.85], [3.18, 3.68, 12.42], [1.57, 4.58, 14.97], [3.18, 3.68, 17.39], [3.29, 5.32, 32.89], [4.35, 3.48, 31.55], [5.41, 1.63, 28.59], [3.28, 5.31, 27.28], [4.34, 3.47, 24.83], [5.41, 1.6, 23.47], [3.35, 5.23, 21.34], [4.27, 3.28, 19.76], [3.29, 1.64, 32.89], [1.17, 5.32, 31.55], [2.22, 3.47, 28.59], [3.28, 1.63, 27.28], [1.16, 5.31, 24.83], [2.24, 3.46, 23.48], [3.32, 1.54, 21.33], [1.35, 5.3, 19.77], [0.11, 3.48, 32.89], [1.17, 1.64, 31.55], [-0.96, 5.31, 28.59], [0.1, 3.47, 27.28], [1.16, 1.63, 24.83], [-0.98, 5.33, 23.51], [0.11, 3.46, 20.92], [1.23, 1.51, 19.9]], "relaxed_positions_A": [[1.59, 0.92, 7.43], [-0.0, 1.84, 9.85], [1.59, 0.92, 12.42], [0.0, 1.85, 14.98], [1.68, 0.9, 17.31], [-0.0, 3.67, 7.43], [-1.59, 4.59, 9.85], [0.0, 3.68, 12.42], [-1.54, 4.54, 14.97], [0.04, 3.63, 17.72], [4.77, 0.92, 7.43], [3.18, 1.84, 9.85], [4.77, 0.92, 12.42], [3.19, 1.82, 14.84], [4.73, 0.92, 17.33], [3.18, 3.67, 7.43], [1.59, 4.59, 9.85], [3.18, 3.68, 12.42], [1.57, 4.55, 14.97], [3.2, 3.59, 17.33], [3.29, 5.33, 32.97], [4.35, 3.49, 31.64], [5.4, 1.64, 28.68], [3.28, 5.32, 27.36], [4.34, 3.48, 24.91], [5.4, 1.62, 23.57], [3.27, 5.35, 21.36], [4.24, 3.53, 19.78], [3.29, 1.65, 32.97], [1.17, 5.33, 31.64], [2.22, 3.48, 28.68], [3.28, 1.64, 27.36], [1.16, 5.32, 24.91], [2.24, 3.48, 23.57], [3.26, 1.66, 21.27], [1.21, 5.42, 19.78], [0.1, 3.49, 32.97], [1.17, 1.65, 31.64], [-0.96, 5.32, 28.68], [0.1, 3.48, 27.36], [1.16, 1.64, 24.91], [-0.98, 5.33, 23.58], [0.07, 3.52, 20.93], [1.15, 1.61, 19.79]], "largest_force_eV_per_A": 0.068}, "run_times": ["structure search with the learned potential PET-MAD and D3 (44 atoms): 63 s on 16 vCPUs (Intel Xeon).", "r²SCAN+rVV10 relaxation of a slab in our DFT code, 3 runs (20 to 44 atoms): 31 to 152 s each on 16 vCPUs (AMD EPYC, Intel Xeon).", "r²SCAN+rVV10 single point of a slab in our DFT code, 3 runs (20 to 44 atoms): 30 to 127 s each on 16 vCPUs (AMD EPYC, Intel Xeon)."]}